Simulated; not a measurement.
{"formula": "VCr2Si6", "space_group": "C222", "property": "orbital make-up of the electronic states", "method": {"name": "r²SCAN, with Löwdin's projections of the states", "program": "our DFT code", "known_error": "In our tests on 61 crystals, our DFT code and VASP agreed within 0.05 eV on a centre and 1 point on a share nine times in ten, but another choice of orbitals often changes a share by 10 to 60% of itself, and typically moves a centre by 0.1 eV, or by 0.3 for an early metal's d and 0.7 for a metal's p."}, "notes": ["Our DFT code projects the states on free atoms' orbitals, made orthogonal by Löwdin's method, and our own script averages over energy, so counts and shares are approximate.", "A shell's centre is the mean energy of the middle 80% of its filled states, over all its element's atoms, and its marks are the means around their 10% and 90% points. Its count includes its share of the bonds, so a formally empty shell has one too.", "Energies are from the Fermi level, and states are counted down to −17 eV. A shell may have gaps between its marks, so its centre is a mean and needn't be a level. Weight in a distant band can pull a mark far out, and the centre too.", "Densities of states are of both spins, and are converged to about 5%, except beside narrow peaks and in dips. Those at the Fermi level are averaged over about 0.1 eV, so beside a steep edge they take in its tail.", "The rest of the states lies in shells that aren't named, such as most elements' outer s, or in no orbital, as between the atoms. Most metals' empty p shells aren't projected on, so their neighbours' counts and shares take in part of that weight.", "The remaining notes are on the crystal's structure and ground state.", "r²SCAN puts the magnetic metals Cr, Fe and Co too low in energy beside many of their compounds, so one that has been made can seem unstable, most of all where that element is among its competing phases."], "caution": "The crystal's structure or ground state is in some doubt; see the notes after the results.", "values": {"filled_shells": {"V 3d": {"electrons_per_atom": 4.3, "centre_eV": -2.14, "lower_mark_eV": -6.1, "upper_mark_eV": -0.4}, "Cr 3d": {"electrons_per_atom": 5.6, "centre_eV": -2.25, "lower_mark_eV": -6.0, "upper_mark_eV": -0.5}, "Si 3p": {"electrons_per_atom": 2.7, "centre_eV": -5.2, "lower_mark_eV": -10.7, "upper_mark_eV": -1.9}}, "states_at_the_fermi_level_per_eV_per_atom": 0.25, "mean_states_per_eV_per_atom_in_ranges_from_the_fermi_level": {"−1.5 to 0 eV": 0.46, "−0.3 to 0 eV": 0.42, "0 to 0.3 eV": 0.18, "0 to 1.5 eV": 0.37}, "shares_at_the_fermi_level_percent": {"Cr 3d": 56, "V 3d": 27, "Si 3p": 10, "the rest": 6}, "states_at_the_fermi_level_per_eV_per_atom_of_its_element": {"V 3d": 0.6, "Cr 3d": 0.62, "Si 3p": 0.037}}, "structure": {"cell": {"a": 4.445, "b": 7.657, "c": 6.301}, "sites": [["V", "2a", 0, 0, 0], ["Cr", "4k", 0.25, 0.25, 0.6635], ["Si", "4g", 0, 0.3349, 0], ["Si", "8l", 0.2461, 0.4175, 0.334]], "relaxed_in": "r²SCAN", "starting_structure": "a calculated one from the Materials Project"}, "ground_state": {"method": "r²SCAN", "program": "our DFT code", "energy_above_hull_meV_per_atom": 25, "magnetic_order": "ferromagnetic", "kind_of_order_is_decided_in_this_method": false}, "notes_on_the_results": {"notes": ["Within 1.5 eV of the Fermi level the density of states, per eV and atom and averaged over about 0.1 eV, is highest (0.82) at +1.40 eV. Within 1.5 eV of the Fermi level it is lowest (0.051) at +0.70 eV.", "The remaining notes are on the crystal's structure and ground state.", "The magnetic order is undecided, since the lowest states are too close to rank with confidence. DFT often gives a metal weak moments that the real one lacks, so this one's may not be real."]}, "run_times": {"this_property": ["Our DFT code, r²SCAN single point with density of states (9 atoms, 486 k-points, 3,179-point k-mesh for the density of states, spin-polarised): 54 s on 16 vCPUs (AMD EPYC)."]}}